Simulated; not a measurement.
{"formula": "FeTiSbO6", "space_group": "P4_2nm", "property": "electronic permittivity and Born charges", "method": {"name": "HSE06 perturbation theory, with the ions held, on the structure from r²SCAN+U (U = 2.5 eV on Fe and 1.4 eV on Ti), in its magnetic order and averaged over that order's domains", "program": "dft", "known_error": "In our tests of HSE06 on 15 magnetic insulators, beside four in which it gave no value or didn't finish, the electronic permittivity was typically 6% from the measured one, and no crystal's mean error was much over 10%, except in two compounds of Eu, whose values were 20 and 51% too high."}, "notes": ["The indices and the reflectance, at normal incidence, hold well below the gap and above the vibrations, and the polarisability is by Clausius and Mossotti's relation. A single permittivity is a mean over directions, and the single index and the reflectance follow from the mean electronic permittivity. The principal indices are listed lowest first, and the birefringence is their spread.", "Tensors have x along a and y in the plane of a and b, and a Born tensor is that of the atom at its site's listed position, with a row for each direction of the field. An element's sites are numbered in the structure's order.", "The structure's stability wasn't tested in HSE06.", "The values leave out spin–orbit coupling.", "The remaining notes are on the crystal's structure and ground state.", "In our tests on oxides, the gap in r²SCAN with a U missed measured ones by 0.5 eV on average, and was about as often too wide as too narrow.", "r²SCAN+U can choose the wrong magnetic order, or give one to a crystal that really has none."], "structure": {"cell": {"a": 4.633, "c": 9.134}, "sites": [["Fe", "2a", 0, 0, 0], ["Ti", "2a", 0, 0, 0.3304], ["Sb", "2a", 0, 0, 0.6666], ["O", "4c", 0.1919, 0.1919, 0.4989], ["O", "4c", 0.1963, 0.1963, 0.171], ["O", "4c", 0.1983, 0.1983, 0.8299]], "relaxed_in": "r²SCAN+U (U = 2.5 eV on Fe and 1.4 eV on Ti)", "starting_structure": "a calculated one from the Materials Project"}, "values": {"electronic_permittivity": 5.05, "refractive_index": 2.25, "principal_refractive_indices": [2.197, 2.197, 2.345], "birefringence": 0.149, "reflectance_below_the_gap": 0.148, "electronic_polarisability_Å3_per_formula_unit": 13.4, "electronic_permittivity_tensor": [[4.83, 0, 0], [0, 4.83, 0], [0, 0, 5.5]], "born_charges_e": [{"site": "Fe", "mean": 4.11, "tensor": [[3.9, -0.57, 0], [-0.57, 3.9, 0], [0, 0, 4.54]]}, {"site": "Ti", "mean": 6.0, "tensor": [[5.7, -0.73, 0], [-0.73, 5.7, 0], [0, 0, 6.61]]}, {"site": "Sb", "mean": 5.42, "tensor": [[5.32, -0.73, 0], [-0.73, 5.32, 0], [0, 0, 5.63]]}, {"site": "O1", "mean": -2.55, "tensor": [[-2.32, -0.99, -0.35], [-0.99, -2.32, -0.35], [-0.35, -0.35, -3.0]]}, {"site": "O2", "mean": -2.63, "tensor": [[-2.43, -1.08, 0.38], [-1.08, -2.43, 0.38], [0.38, 0.38, -3.04]]}, {"site": "O3", "mean": -2.59, "tensor": [[-2.71, -1.37, -0.01], [-1.37, -2.71, -0.01], [0.07, 0.07, -2.35]]}]}, "ground_state": {"method": "r²SCAN+U", "program": "dft", "energy_above_hull_meV_per_atom": 6, "magnetic_order": "antiferromagnetic"}, "run_times": {"this_property": ["HSE06 single point (36 atoms, 12 k-points, spin-polarised): 83 s on 16 vCPUs (AMD EPYC).", "HSE06 DFPT permittivity and Born charges with their ground state (36 atoms, 12 k-points, further k-points of its own for the field's response, spin-polarised): 7.2 min on 32 vCPUs (AMD EPYC).", "Together these used 4.2 vCPU-hours."]}}